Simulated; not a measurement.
{"formula": "CoPdO2", "space_group": "R-3m", "property": "relaxed structure and ground state", "method": {"name": "BLYP", "program": "dft", "in_general": "The crystal is relaxed with density functional theory in a plane-wave PAW code, using BLYP, a GGA functional, with spin. DFT starts from a learned potential's guess (PET-MAD or PET-OMat) where that lies near the starting structure, and from the starting structure too where the guess goes far. A few collinear magnetic orders are tried wherever a moment survives, and the relaxation keeps the starting symmetry unless such an order lowers it. All this is at 0 K, for perfectly ordered crystals, without zero-point energy, spin–orbit coupling, a Hubbard U or long-range dispersion forces."}, "values": {"volume_Å3_per_atom": 11.02, "density_g_per_cm3": 7.44, "formation_energy_eV_per_atom": -0.954, "band_gap_eV": 0.0, "magnetic_order": "none"}, "structure": {"cell": {"a": 2.909, "c": 18.042}, "sites": [["Co", "3a", 0, 0, 0], ["Pd", "3b", 0, 0, 0.5], ["O", "6c", 0, 0, 0.3869]], "relaxed_in": "BLYP", "starting_structure": "a calculated one from the Materials Project", "before_relaxation": {"space_group": "R-3m", "cell": {"a": 2.863, "c": 17.873}, "sites": [["Co", "3a", 0, 0, 0], ["Pd", "3b", 0, 0, 0.5], ["O", "6c", 0, 0, 0.3875]]}}, "notes_on_the_results": {"notes": ["Relaxed CoPdO₂: space group R-3m, 4 atoms in the primitive cell, 11.02 Å³ per atom, 7.44 g/cm³", "Neighbours: Co has 6 O at 1.94 Å [CoO₆ octahedron, angles 83 to 97°]. Pd has 2 O at 2.04 Å (180° apart) and 6 Pd at 2.91 Å. O has 3 Co at 1.94 Å and 1 Pd at 2.04 Å. The shortest Co–Co distance is 2.91 Å and Co–Pd 3.44 Å.", "Formation energy: −0.954 eV per atom, from ferromagnetic hcp Co (space group P6_3/mmc), fcc Pd (space group Fm-3m, ferromagnetic in BLYP, unlike the real metal) and O₂ molecules.", "Magnetism: no moments. No lower state came from starting with parallel or opposed spins. The first, coarse run had moments, which died in the relaxation.", "Band gap (BLYP): none, so it is a metal. The density of states at the Fermi level, averaged over about 0.1 eV, is 0.20 per eV per atom."]}, "run_times": {"this_calculation": ["BLYP single point, 21 runs: from 4 s (4 atoms, 400 k-points, spin-polarised, light settings) to 20 s (8 atoms, 200 k-points, spin-polarised, light settings) on 4 vCPUs, summing to 2.9 min.", "BLYP relaxation, 2 runs (4 atoms, 1,323 k-points, spin-polarised): 11 s (6 steps) and 17 s (7 steps) on 4 vCPUs (Intel Xeon).", "BLYP relaxation (4 atoms, 6,125 k-points, 5 steps): 8 s on 16 vCPUs (AMD EPYC).", "BLYP single point with band energies (4 atoms, 1,323 k-points, bands at 582 k-points): 11 s on 4 vCPUs (Intel Xeon).", "Together these used 16 vCPU-minutes."]}}